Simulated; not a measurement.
{"formula": "BAs", "space_group": "F-43m", "property": "a dopant's or impurity's charge states, levels and formation energy", "of": {"defect": "Ru on B's site"}, "series": ["Guests on B's site in BAs (F-43m)", "Ru on B's site in different crystals"], "results": {"r²SCAN": {"method": {"name": "r²SCAN supercell at one k-point, searched from several starting structures in PBEsol, corrected for its size, and set against HSE06's band edges, with the energies of the states that are stable or nearly so from a larger supercell of 128 atoms at four k-points", "program": "VASP 6.6.1 for the supercells and the alignment of the band edges, and our DFT code for the host's permittivities, gap in HSE06 and competing phases, with our own scripts for the search, the relaxations and the size correction", "known_error": "As it's run here, against 33 measured levels of 4d and 5d metals on a site (21 in Si or Ge), this method was 0.18 eV off on average, or 14% of the gap (35% at worst), and mostly too high, where guessing mid-gap is 26% off. Any that it didn't find in the gap (5) count as at its edge. That passed our mark. The tests of the method as it's run here weren't blind: the calculation, and our rules for which values count, were refined after results on those cases had been seen, though nothing was fitted to them. Formation energies were checked only for 8 interstitial 3d metals in Si, and were 0.43 eV (16%) from measured ones on average, and mostly too low.", "formation_energies": "They are VASP's, all lowered by 0.07 eV, which is our DFT code's difference from it on single points at a charge of +1, each with its own elements. That is because VASP's PAW files here are lighter."}, "values": {"host_band_gap_in_HSE06_eV": 1.83, "stable_charges": [1, 0, -1], "transition_levels": [{"charges": "+1/0", "above_valence_band_eV": 1.0, "below_conduction_band_eV": 0.83}, {"charges": "0/-1", "above_valence_band_eV": 1.56, "below_conduction_band_eV": 0.27}], "formation_energy_with_fermi_level_at_valence_band_top_eV": {"+1": 2.95, "0": 3.95, "-1": 5.51, "-2": 8.05}, "formation_energy_with_fermi_level_in_mid_gap_eV": 3.86, "growth_for_these_energies": {"favours_the_defect": "most", "chemical_potentials_from_elements_at_0_K_eV": {"Ru": -1.35, "B": -0.24}, "in_equilibrium_with": ["the phases into which the crystal would decompose, in its place", "elemental As", "solid B₆As from the Materials Project", "solid RuAs₂ from the Materials Project"]}, "unpaired_electrons": {"+1": 0, "0": 1, "-1": 0}}, "bader_charges": {"method": "Bader's partition of r²SCAN's density in our DFT code, on VASP's structures and spins, in units of e. They are usually much smaller than formal charges.", "by_the_cell's_charge": {"+1": {"guest": -0.07, "atom_that_it_replaces": 0.21, "nearest_neighbours": [{"element": "As", "count": 4, "mean_charge": -0.13, "in_the_perfect_crystal": -0.21}]}, "0": {"guest": -0.14, "atom_that_it_replaces": 0.21, "nearest_neighbours": [{"element": "As", "count": 4, "mean_charge": -0.15, "in_the_perfect_crystal": -0.21}]}, "−1": {"guest": -0.21, "atom_that_it_replaces": 0.21, "nearest_neighbours": [{"element": "As", "count": 4, "mean_charge": -0.14, "in_the_perfect_crystal": -0.21}]}}}, "second_code": {"method": "Our DFT code repeated the stable states in r²SCAN as single points on VASP's structures and spins, with its own PAW files and its own energies of the elements. It then searched each for a lower electronic state, with the spin free and the atoms held. The structures, the band edges, any change in a larger supercell and any hydrogen-like estimate are taken from the first calculation, so those aren't checked.", "levels_above_valence_band": {"(+1/0)": {"VASP_eV": 1.0, "dft_eV": 1.0, "difference_as_percent_of_the_gap": 0.0}, "(0/−1)": {"VASP_eV": 1.56, "dft_eV": 1.56, "difference_as_percent_of_the_gap": 0.1}}, "formation_energy_from_the_elements_in_mid_gap": {"VASP_eV": 2.82, "dft_eV": 2.76, "difference_as_percent": -2.4}, "search_by_charge": {"+1": "It found no state more than 0.05 eV lower.", "0": "It found no state more than 0.05 eV lower.", "−1": "It found no state more than 0.05 eV lower."}}, "g0w0": {"method": "Our DFT code ran G₀W₀ from r²SCAN, without spin–orbit coupling, on the host's own cell, with a k-mesh of 5×5×5, and on the defect's closed shells, with the supercell's 54 sites and one k-point. A closed shell's quasiparticle gives the level with the atoms held, and our own code corrects that for the cell's size, taking its charge as a point. VASP's energy of the relaxation that follows is added where an electron leaves, and subtracted where one arrives. A level that takes several electrons at once is the mean of its steps. These levels weren't converged in the cell's size or checked against measurements, and a d or f level can depend strongly on the functional from which G₀W₀ starts.", "host's_gap_eV": 2.01, "levels": {"(+1/0)": {"r²SCAN's_level_as_percent_of_HSE06's_gap": 55, "G₀W₀'s_level_above_its_valence_band_eV": 1.03, "as_percent_of_its_gap": 51, "steps": [{"from_charge": 1, "to_charge": 0, "G₀W₀'s_level_with_the_atoms_held_eV": 1.11, "r²SCAN's_relaxation_energy_eV": 0.25, "change_in_a_larger_supercell_eV": 0.18}]}, "(0/−1)": {"r²SCAN's_level_as_percent_of_HSE06's_gap": 86, "G₀W₀'s_level_above_its_valence_band_eV": 1.72, "as_percent_of_its_gap": 85, "steps": [{"from_charge": -1, "to_charge": 0, "G₀W₀'s_level_with_the_atoms_held_eV": 1.23, "r²SCAN's_relaxation_energy_eV": 0.33, "change_in_a_larger_supercell_eV": 0.15}]}}}}, "HSE06": {"method": {"name": "HSE06 supercell at one k-point, with the atoms relaxed from where r²SCAN left them after a search in PBEsol, and corrected for its size, with r²SCAN's changes of energy in a larger supercell of 128 atoms at four k-points", "program": "Our DFT code, after the semilocal runs in VASP 6.6.1, with our own scripts for the search, the relaxations and the size correction", "known_error": "As it's run here, against 33 measured levels of 4d and 5d metals on a site (21 in Si or Ge), this method was 0.12 eV off on average, or 10% of the gap (32% at worst), and mostly too high, where guessing mid-gap is 26% off. Any that it didn't find in the gap (6) count as at its edge. That passed our mark. The tests of the method as it's run here weren't blind: the calculation, and our rules for which values count, were refined after results on those cases had been seen, though nothing was fitted to them."}, "values": {"host_band_gap_eV": 1.83, "stable_charges": [1, 0, -1], "transition_levels": [{"charges": "+1/0", "above_valence_band_eV": 0.92, "below_conduction_band_eV": 0.91}, {"charges": "0/-1", "above_valence_band_eV": 1.47, "below_conduction_band_eV": 0.36}], "capture_of_a_carrier": {"check_of_the_relaxation_energy": {"method": "r²SCAN in VASP, on its own structures, corrected for each cell's size", "in_the_first_supercell_at_one_k_point_eV": 0.28, "in_128_atoms_with_four_k_points_eV": 0.16, "note": "If the defect's level is nearly degenerate, those four can hide a real Jahn–Teller distortion, and that cell's value may itself be too low."}, "doubt": "In r²SCAN a larger supercell with four k-points makes the relaxation energy 43% lower. If the defect's level is nearly degenerate, those four can hide a real Jahn–Teller distortion, and that cell's value may itself be too low. Neither cell's value is known to be right. This capture's own is the first cell's, so it and the distance, Huang–Rhys factor, barrier and emission that go with it can't be trusted. The zero-phonon line doesn't depend on it.", "charge_before": 0, "captures": "hole", "zero_phonon_line_eV": 0.92, "relaxation_energy_eV": 0.28, "mean_phonon_energy_meV": 32, "huang_rhys_factor": null, "classical_barrier_to_nonradiative_capture_eV": null, "emission_peak_if_radiative_eV": null, "emission_width_at_300_K_eV": null}}}, "DD-RSH-CAM": {"method": {"name": "DD-RSH-CAM supercell at one k-point, with the atoms relaxed from where r²SCAN left them after a search in PBEsol, and corrected for its size, with r²SCAN's changes of energy in a larger supercell of 128 atoms at four k-points", "program": "Our DFT code, after the semilocal runs in VASP 6.6.1, with our own scripts for the search, the relaxations and the size correction", "known_error": "As it's run here, against 31 measured levels of 4d and 5d metals on a site (21 in Si or Ge), this method was 0.17 eV off on average, or 13% of the gap (32% at worst), and mostly too high, where guessing mid-gap is 25% off. Any that it didn't find in the gap (6) count as at its edge. That passed our mark. It gave no value for 2 more. The tests of the method as it's run here weren't blind: the calculation, and our rules for which values count, were refined after results on those cases had been seen, though nothing was fitted to them."}, "values": {"host_band_gap_eV": 1.79, "stable_charges": [1, 0, -1], "transition_levels": [{"charges": "+1/0", "above_valence_band_eV": 0.94, "below_conduction_band_eV": 0.85}, {"charges": "0/-1", "above_valence_band_eV": 1.47, "below_conduction_band_eV": 0.32}], "capture_of_a_carrier": {"check_of_the_relaxation_energy": {"method": "r²SCAN in VASP, on its own structures, corrected for each cell's size", "in_the_first_supercell_at_one_k_point_eV": 0.28, "in_128_atoms_with_four_k_points_eV": 0.16, "note": "If the defect's level is nearly degenerate, those four can hide a real Jahn–Teller distortion, and that cell's value may itself be too low."}, "doubt": "In r²SCAN a larger supercell with four k-points makes the relaxation energy 43% lower. If the defect's level is nearly degenerate, those four can hide a real Jahn–Teller distortion, and that cell's value may itself be too low. Neither cell's value is known to be right. This capture's own is the first cell's, so it and the distance, Huang–Rhys factor, barrier and emission that go with it can't be trusted. The zero-phonon line doesn't depend on it.", "charge_before": 0, "captures": "hole", "zero_phonon_line_eV": 0.94, "relaxation_energy_eV": 0.32, "mean_phonon_energy_meV": 37, "huang_rhys_factor": null, "classical_barrier_to_nonradiative_capture_eV": null, "emission_peak_if_radiative_eV": null, "emission_width_at_300_K_eV": null}}}}, "formation_energy_from_the_elements_in_mid_gap": {"about": "The guest comes from its element at 0 K, and any atom that it replaces returns to its own, so no compound limits their chemical potentials. The Fermi level is in the middle of HSE06's gap, and each method has its own lowest charge there. The elements have r²SCAN's structures and magnetic orders in each method, but for weak moments and moves worth under 0.05 eV, and any change that r²SCAN found in a larger supercell is added in each. Unless it's noted otherwise, the r²SCAN and rev-vdW-DF2 values are VASP's, shifted by our DFT code's difference from it on single points in r²SCAN. The HSE06 value comes from the same code and supercells as its levels, with no dispersion forces. The rev-vdW-DF2 value comes from single points in VASP on r²SCAN's structures and spins, at each charge within 0.5 eV of the lowest in r²SCAN. HSE06's and rev-vdW-DF2's formation energies haven't been checked against measurements. HSE06's value rests on elemental Ru, and a hybrid is poorly suited to a metal with partly filled d bands.", "r²SCAN": {"program": "VASP, shifted towards our DFT code", "charge": 1, "energy_eV": 2.76}, "HSE06": {"program": "our DFT code", "charge": 1, "energy_eV": 2.58, "by_charge_with_fermi_level_at_valence_band_top_eV": {"+1": 1.67, "0": 2.58, "−1": 4.05}}, "rev-vdW-DF2": {"program": "VASP, shifted towards our DFT code", "charge": 1, "energy_eV": 3.01}, "agreement": {"on_the_sign": "they agree", "spread_eV": 0.43, "spread_as_percent_of_the_mean_size": 15}}, "explaining_quantities": {"about": "These are for the first supercell, and the charges that came out stable, except those whose energy is only an estimate. Each functional relaxes from the last one's structure, and stops once it's predicted to gain under 8 meV more (16 in r²SCAN, after its first step), so distances may be a few hundredths of an Å off its own minimum, or still the last one's. One k-point can split bonds that should be equal, by as much as 6% for a soft centre in a narrow gap, and so a splitting of that size doesn't show a real distortion. A guest's move off its site may be false too. Orbitals are Kohn–Sham ones at the supercell's one k-point, which misses the band edges, and count from that functional's own valence-band top with no correction for the cell's charge, so they aren't transition levels. The nearest atoms needn't all be bonded.", "host_band_edges_on_r²SCAN's_structure_with_the_mean_potentials_aligned": {"r²SCAN": {"valence_band_top_eV": 0.0, "conduction_band_bottom_eV": 1.37}, "HSE06": {"valence_band_top_eV": -0.3, "conduction_band_bottom_eV": 1.52}}, "host_static_permittivity_in_r²SCAN_principal_values": [9.4, 9.4, 9.4], "r²SCAN": {"moments_and_shares": "within VASP's atomic spheres", "nearest_atoms_of_the_replaced_atom_Å": {"As": [2.07, 2.07, 2.08, 2.08]}, "by_charge": {"+1": {"no_atom_moved_in_this_functional": true, "nearest_atoms_Å": {"As": [2.27, 2.27, 2.29, 2.29]}, "guest_off_its_site_Å": 0.09, "largest_move_of_a_host_atom_Å": 0.26, "the_cell's_moment_μB": 0, "highest_filled_orbital": {"eV": -0.58, "percent_on_the_guest": 7}, "lowest_empty_orbital": {"eV": 0.92, "percent_on_the_guest": 54}}, "0": {"no_atom_moved_in_this_functional": true, "nearest_atoms_Å": {"As": [2.27, 2.27, 2.28, 2.28]}, "guest_off_its_site_Å": 0.12, "largest_move_of_a_host_atom_Å": 0.27, "the_cell's_moment_μB": 1, "moment_on_the_guest_μB": 0.46, "highest_filled_orbital": {"eV": 0.49, "percent_on_the_guest": 50}, "lowest_empty_orbital": {"eV": 1.18, "percent_on_the_guest": 52}}, "-1": {"no_atom_moved_in_this_functional": true, "nearest_atoms_Å": {"As": [2.24, 2.28, 2.29]}, "guest_off_its_site_Å": 0.36, "largest_move_of_a_host_atom_Å": 0.39, "the_cell's_moment_μB": 0, "highest_filled_orbital": {"eV": 0.65, "percent_on_the_guest": 52}, "lowest_empty_orbital": {"eV": 1.75, "percent_on_the_guest": 39}}}}, "HSE06": {"moments_and_shares": "Hirshfeld's and Voronoi's, in our DFT code", "nearest_atoms_of_the_replaced_atom_Å": {"As": [2.07, 2.07, 2.08, 2.08]}, "by_charge": {"+1": {"no_atom_moved_in_this_functional": true, "nearest_atoms_Å": {"As": [2.27, 2.27, 2.29, 2.29]}, "guest_off_its_site_Å": 0.09, "largest_move_of_a_host_atom_Å": 0.26, "the_cell's_moment_μB": 0, "highest_filled_orbital": {"eV": -0.65, "percent_on_the_guest": 4}, "lowest_empty_orbital": {"eV": 1.46, "percent_on_the_guest": 35}}, "0": {"no_atom_moved_in_this_functional": true, "nearest_atoms_Å": {"As": [2.27, 2.27, 2.28, 2.28]}, "guest_off_its_site_Å": 0.12, "largest_move_of_a_host_atom_Å": 0.27, "the_cell's_moment_μB": 1, "moment_on_the_guest_μB": 0.47, "highest_filled_orbital": {"eV": 0.4, "percent_on_the_guest": 30}, "lowest_empty_orbital": {"eV": 1.72, "percent_on_the_guest": 33}}, "-1": {"nearest_atoms_Å": {"As": [2.28, 2.28]}, "guest_off_its_site_Å": 0.35, "largest_move_of_a_host_atom_Å": 0.37, "the_cell's_moment_μB": 0, "highest_filled_orbital": {"eV": 0.53, "percent_on_the_guest": 32}, "lowest_empty_orbital": {"eV": 2.29, "percent_on_the_guest": 21}}}}, "DD-RSH-CAM": {"moments_and_shares": "Hirshfeld's and Voronoi's, in our DFT code", "nearest_atoms_of_the_replaced_atom_Å": {"As": [2.07, 2.07, 2.08, 2.08]}, "by_charge": {"+1": {"no_atom_moved_in_this_functional": true, "nearest_atoms_Å": {"As": [2.27, 2.27, 2.29, 2.29]}, "guest_off_its_site_Å": 0.09, "largest_move_of_a_host_atom_Å": 0.26, "the_cell's_moment_μB": 0, "highest_filled_orbital": {"eV": -0.63, "percent_on_the_guest": 4}, "lowest_empty_orbital": {"eV": 1.53, "percent_on_the_guest": 34}}, "0": {"nearest_atoms_Å": {"As": [2.25, 2.26, 2.26, 2.27]}, "guest_off_its_site_Å": 0.11, "largest_move_of_a_host_atom_Å": 0.26, "the_cell's_moment_μB": 1, "moment_on_the_guest_μB": 0.49, "highest_filled_orbital": {"eV": 0.35, "percent_on_the_guest": 28}, "lowest_empty_orbital": {"eV": 1.75, "percent_on_the_guest": 32}}, "-1": {"nearest_atoms_Å": {"As": [2.27, 2.27]}, "guest_off_its_site_Å": 0.35, "largest_move_of_a_host_atom_Å": 0.36, "the_cell's_moment_μB": 0, "highest_filled_orbital": {"eV": 0.48, "percent_on_the_guest": 29}, "lowest_empty_orbital": {"eV": 2.29, "percent_on_the_guest": 18}}}}}, "structure": {"host": {"relaxed_in": "r²SCAN", "relaxed_by": "our DFT code", "cell": {"a": 4.784}, "sites": [["B", "4a", 0, 0, 0], ["As", "4c", 0.25, 0.25, 0.25]], "starting_structure": "a measured one from the Crystallography Open Database"}, "defect_in_r²SCAN": {"supercell_vectors_Å": [[-7.177, 0.0, 7.177], [0.0, 7.177, 7.177], [-7.177, 7.177, 0.0]], "the_16_nearest_atoms_from_the_guest_by_charge_Å": {"+1": [["As", -1.35, -1.34, 1.24], ["As", 1.34, 1.35, 1.24], ["As", 1.29, -1.29, -1.39], ["As", -1.29, 1.29, -1.38], ["B", 0.02, -2.42, 2.33], ["B", 2.43, -0.02, 2.33], ["B", -2.43, 0.03, 2.33], ["B", -0.02, 2.43, 2.33], ["B", 2.41, -2.41, -0.1], ["B", -2.42, 2.42, -0.1], ["B", -2.42, -2.41, -0.13], ["B", 2.42, 2.42, -0.13], ["B", -0.01, -2.4, -2.5], ["B", 2.4, 0.03, -2.5], ["B", -2.4, -0.01, -2.5], ["B", 0.01, 2.41, -2.5]], "0": [["As", -1.37, 1.37, -1.18], ["As", 1.37, -1.38, -1.17], ["As", 1.28, 1.27, 1.39], ["As", -1.27, -1.28, 1.39], ["B", -2.42, 0.0, -2.29], ["B", 2.42, -0.01, -2.28], ["B", -0.01, 2.42, -2.29], ["B", 0.01, -2.43, -2.29], ["B", 2.41, 2.4, 0.1], ["B", -2.4, -2.41, 0.1], ["B", -2.44, 2.44, 0.13], ["B", 2.44, -2.45, 0.13], ["B", 0.0, 2.4, 2.52], ["B", -2.4, 0.01, 2.52], ["B", 2.41, -0.02, 2.52], ["B", 0.01, -2.41, 2.52]], "-1": [["As", 1.44, -1.45, -0.9], ["As", -1.43, 1.45, -0.94], ["As", -1.16, -1.23, 1.54], ["As", 1.23, 1.17, 1.53], ["B", -2.4, 0.0, -2.05], ["B", 0.0, 2.42, -2.05], ["B", 2.46, -0.06, -2.04], ["B", 0.07, -2.47, -2.05], ["B", -2.36, -2.42, 0.34], ["B", 2.42, 2.36, 0.34], ["B", -2.44, 2.45, 0.39], ["B", 2.49, -2.49, 0.38], ["As", -1.15, -1.21, -3.19], ["B", -2.35, -0.03, 2.73], ["B", 0.04, 2.35, 2.73], ["As", 1.21, 1.16, -3.19]]}}}, "notes": {"on all the methods": ["Charges from +1 to −3 were calculated, in a supercell of 54 atoms whose images lie 10.1 Å apart. There, at one mean-value k-point, away from Γ, VASP relaxed 30 defect structures with PBEsol, and then, with r²SCAN, the best at each charge that the defect held. A relaxation stops, often at its first step in the second functional, once it is predicted to gain under 4 meV more in the first or 8 meV in the second (16 after its first step), and that gain is counted. One that runs out of steps may have up to 50 meV left. The size correction (after Kumagai and Oba) uses a static permittivity of 9.4. Of the structures in PBEsol, 12 began from random distortions, at charges of +1, 0 and −1. Where PBEsol left other forms near the best there, the lowest few were relaxed in r²SCAN too. That stage found no clearly lower state that is counted.", "Only the nearest neighbours are listed, so longer bonds may be left out.", "Every value leaves out spin–orbit coupling, which in r²SCAN narrows the host's gap by 0.07 eV (5%).", "The host was relaxed with its symmetry kept. On a coarser k-mesh that both codes took, VASP's gap with the supercell's PAW files differs from our DFT code's in HSE06 by +0.004 eV (+0.2%), and in DD-RSH-CAM by +0.047 eV (+2.6%). The conduction-band bottom is set by our DFT code's gap, so depths below it from VASP's cells would change by as much against VASP's own.", "DD-RSH-CAM's share of exact exchange comes from the electronic permittivity in r²SCAN, and wasn't made self-consistent. Fitted to the screening in the random-phase approximation on r²SCAN's bands, its inverse range is 1.37 Å⁻¹.", "The search can still miss a lower structure. In 91 settled defects of a random sample, twelve further random starting structures at each charge that they held lowered the least energy at some Fermi level by over 0.1 eV in 11, in r²SCAN's first supercell. The median of those falls was 0.4 eV (17% of the gap), and the largest 1.9 eV. Counting unstable charges too, 27 of 424 states fell by over 0.1 eV. This record's values include no such further random structures.", "To scale any error here, 0.1 eV is 5.5% of this crystal's gap in HSE06. The tests and other runs of ours that the methods' notes cite mostly used earlier builds of the programs."], "on r²SCAN": ["Aligned by the mean electrostatic potential, HSE06's valence-band top lies 0.30 eV below r²SCAN's, and its conduction-band bottom 0.15 eV above r²SCAN's, whose gap is 1.37 eV with the supercell's settings. Unless it is said below, a deep level stays put while those edges move, so its depth changes by that edge's shift.", "With r²SCAN, VASP also relaxed the states that are stable or nearly so in a larger supercell, of 128 atoms whose images lie 13.5 Å apart, and corrected them likewise. That changed their energies by −0.14 eV at +1, +0.04 eV at 0 and +0.19 eV at −1. In that cell they and the perfect crystal were last relaxed with four k-points in place of one, which by itself changed their energies by up to 0.25 eV. The results include those changes, while the structures and the relaxation that follows a capture are the first cell's. Any other charge takes the change of the nearest one that was repeated. Counting from the valence-band top, the first cell alone gave (+1/0) at 0.82 eV; (0/−1) at 1.41 eV. A still larger cell might move (+1/0) and (0/−1) by up to as much again, either way.", "At a charge of 0, with one unpaired electron and 62% of the atoms' spin on one Ru, it has 4 As at 2.27 Å, where B had 4 As at 2.07 Å. At a charge of +1, it has 4 As at 2.28 Å, where B had 4 As at 2.07 Å.", "These energies put the crystal 23 meV per atom above its competing phases of other formulas, which is within the functional's error, so it is taken as level with them, which narrows the chemical potentials' range or fixes them.", "At a charge of 0 the defect can capture a hole from the valence-band top, which frees 1.00 eV. The atoms then move, by 3.0 amu^½ Å in mass-weighted distance, and give 0.28 eV to phonons. By the forces that set off that motion, the phonons' mean energy is 32 meV. Any error in HSE06's gap passes into these energies. This isn't the light of a transition within Ru's own d or f shells, which wasn't calculated. In our tests of an earlier version of this method in GaN, emission peaks were 0.15 to 0.9 eV too low, or 4 to 26% of its gap. In r²SCAN a larger supercell with four k-points makes the relaxation energy 43% lower. If the defect's level is nearly degenerate, those four can hide a real Jahn–Teller distortion, and that cell's value may itself be too low. Neither cell's value is known to be right. This capture's own is the first cell's, so it and the distance, Huang–Rhys factor, barrier and emission that go with it can't be trusted. The zero-phonon line doesn't depend on it.", "Where Ru has a partly filled d or f shell, its levels are less sure, since r²SCAN misplaces such a shell.", "With the Fermi level at the valence-band top, the formation energy is 11.38 eV at a charge of −3. By these runs that charge is never stable, and in a larger cell the defect may not keep it.", "The chemical potentials rest on energies at 0 K in r²SCAN, by our DFT code, of the elements, the host and any competing phases, each relaxed within its symmetry and searched for lower magnetic states in small cells. Those phases were picked from lists of known and predicted crystals by earlier calculations and learned potentials' estimates, so one may have been missed. Unmeasured cells that seem to be only the host with a little of the guest weren't counted."], "on HSE06": ["Our DFT code then relaxed the perfect cell and six of the defect's structures in HSE06, on the same lattice. The perfect cell's atoms hardly moved. The valence-band top is the perfect cell's highest level, moved by HSE06's step from its k-point to the true top, and the gap of 1.8 eV is HSE06's by our DFT code.", "At each structure's end our DFT code searched for a lower electronic state, with the net spin free. The atoms were held in that search, so it can miss a state that is lower only once they have moved. For the states that count it found none more than 0.03 eV lower.", "With r²SCAN, VASP also relaxed the states that are stable or nearly so in a larger supercell, of 128 atoms whose images lie 13.5 Å apart, and corrected them likewise. That changed their energies by −0.14 eV at +1, +0.04 eV at 0 and +0.19 eV at −1. In that cell they and the perfect crystal were last relaxed with four k-points in place of one, which by itself changed their energies by up to 0.25 eV. HSE06 wasn't run in that cell, and its energies at those charges are given the same changes. A still larger cell might move a level by up to as much again, either way. Any other charge takes the change of the nearest one that was repeated.", "As the Fermi level rises through the gap, the defect's charge goes from +1 to 0, then −1. (+1/0) lies 0.92 eV above the valence-band top and 0.91 eV below the conduction-band bottom. (0/−1) lies 1.47 eV above the valence-band top and 0.36 eV below the conduction-band bottom.", "Counting from the valence-band top, the study from r²SCAN's energies, in the same gap, has (+1/0) at 1.00 eV; (0/−1) at 1.56 eV.", "At a charge of 0, with one unpaired electron and 46% of the atoms' spin on one Ru, it has 4 As at 2.27 Å, where B had 4 As at 2.07 Å. At a charge of +1, it has 4 As at 2.28 Å, where B had 4 As at 2.07 Å.", "The defect's own relaxation in HSE06 gained 0.00 eV at +1, 0.00 eV at 0, 0.01 eV at −1, 0.01 eV at −2 and 0.01 eV at −3.", "At a charge of 0 the defect can capture a hole from the valence-band top, which frees 0.92 eV. The atoms then move, by 3.0 amu^½ Å in mass-weighted distance, and give 0.28 eV to phonons. By the forces that set off that motion, the phonons' mean energy is 32 meV. Any error in HSE06's gap passes into these energies. This isn't the light of a transition within Ru's own d or f shells, which wasn't calculated. This hybrid's light, as it's calculated here, wasn't checked against measurement. In r²SCAN a larger supercell with four k-points makes the relaxation energy 43% lower. If the defect's level is nearly degenerate, those four can hide a real Jahn–Teller distortion, and that cell's value may itself be too low. Neither cell's value is known to be right. This capture's own is the first cell's, so it and the distance, Huang–Rhys factor, barrier and emission that go with it can't be trusted. The zero-phonon line doesn't depend on it.", "Where Ru has a partly filled d or f shell, its levels are less sure, since its starting structures and spins come from semilocal functionals, and a hybrid too can misplace such a shell."], "on DD-RSH-CAM": ["Our DFT code then relaxed the perfect cell and six of the defect's structures in DD-RSH-CAM, on the same lattice. The perfect cell's atoms hardly moved. The valence-band top is the perfect cell's highest level, moved by DD-RSH-CAM's step from its k-point to the true top, and the gap of 1.8 eV is DD-RSH-CAM's by our DFT code. DD-RSH-CAM's share of exact exchange falls from 100% at short range to 11% at long range, which is the inverse of the crystal's electronic permittivity, and is half way between at 0.3 Å.", "At each structure's end our DFT code searched for a lower electronic state, with the net spin free. The atoms were held in that search, so it can miss a state that is lower only once they have moved. For the states that count it found none more than 0.03 eV lower.", "With r²SCAN, VASP also relaxed the states that are stable or nearly so in a larger supercell, of 128 atoms whose images lie 13.5 Å apart, and corrected them likewise. That changed their energies by −0.14 eV at +1, +0.04 eV at 0 and +0.19 eV at −1. In that cell they and the perfect crystal were last relaxed with four k-points in place of one, which by itself changed their energies by up to 0.25 eV. DD-RSH-CAM wasn't run in that cell, and its energies at those charges are given the same changes. A still larger cell might move a level by up to as much again, either way. Any other charge takes the change of the nearest one that was repeated.", "As the Fermi level rises through the gap, the defect's charge goes from +1 to 0, then −1. (+1/0) lies 0.94 eV above the valence-band top and 0.85 eV below the conduction-band bottom. (0/−1) lies 1.47 eV above the valence-band top and 0.32 eV below the conduction-band bottom.", "Counting from the valence-band top, the study from r²SCAN's energies, in HSE06's gap of 1.8 eV, has (+1/0) at 1.00 eV; (0/−1) at 1.56 eV. That puts (+1/0) 0.83 eV and (0/−1) 0.26 eV below HSE06's conduction-band bottom.", "At a charge of 0, with one unpaired electron and 48% of the atoms' spin on one Ru, it has 4 As at 2.26 Å, where B had 4 As at 2.07 Å. At a charge of +1, it has 4 As at 2.28 Å, where B had 4 As at 2.07 Å.", "The defect's own relaxation in DD-RSH-CAM gained 0.00 eV at +1, 0.00 eV at 0, 0.01 eV at −1, 0.01 eV at −2 and 0.01 eV at −3.", "At a charge of 0 the defect can capture a hole from the valence-band top, which frees 0.94 eV. The atoms then move, by 2.9 amu^½ Å in mass-weighted distance, and give 0.32 eV to phonons. By the forces that set off that motion, the phonons' mean energy is 37 meV. Any error in DD-RSH-CAM's gap passes into these energies. This isn't the light of a transition within Ru's own d or f shells, which wasn't calculated. This hybrid's light, as it's calculated here, wasn't checked against measurement. In r²SCAN a larger supercell with four k-points makes the relaxation energy 43% lower. If the defect's level is nearly degenerate, those four can hide a real Jahn–Teller distortion, and that cell's value may itself be too low. Neither cell's value is known to be right. This capture's own is the first cell's, so it and the distance, Huang–Rhys factor, barrier and emission that go with it can't be trusted. The zero-phonon line doesn't depend on it.", "Where Ru has a partly filled d or f shell, its levels are less sure, since its starting structures and spins come from semilocal functionals, and a hybrid too can misplace such a shell."]}, "run_times": ["HSE06 single point, with a search for lower states, in our DFT code, 2 runs (54 atoms): 106 to 124 s each on 8 vCPUs (AMD EPYC, Intel Xeon).", "HSE06 relaxation, with a search for lower states, in our DFT code, 8 runs (54 atoms): 50 to 1,471 s each on 8 vCPUs (AMD EPYC, Intel Xeon).", "HSE06 band edges of the host in our DFT code (2 atoms): 7 s on 16 vCPUs (AMD EPYC).", "DD-RSH-CAM single point, with a search for lower states, in our DFT code, 2 runs (54 atoms): 62 to 122 s each on 8 vCPUs (AMD EPYC).", "DD-RSH-CAM relaxation, with a search for lower states, in our DFT code, 8 runs (54 atoms): 62 to 1,425 s each on 8 vCPUs (AMD EPYC, Intel Xeon).", "DD-RSH-CAM band edges of the host in our DFT code (2 atoms): 8 s on 16 vCPUs (AMD EPYC).", "HSE06 single point of a reference in our DFT code, 2 runs (2 to 12 atoms): 17 to 35 s each on 8 vCPUs (AMD EPYC).", "r²SCAN single point, with a search for lower states, in our DFT code, 4 runs (54 atoms): 23 to 99 s each on 8 vCPUs (AMD EPYC, Intel Xeon).", "r²SCAN single point of a reference in our DFT code, 2 runs (2 to 12 atoms): 4 to 6 s each on 8 vCPUs (AMD EPYC).", "G₀W₀ of the host in our DFT code (2 atoms): 28 s on 16 vCPUs (Intel Xeon).", "G₀W₀ of a doped supercell in our DFT code, 2 runs (54 atoms): 56 to 63 s each on 16 vCPUs (Intel Xeon)."]}